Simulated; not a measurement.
{"formula": "Cs2Li2PaS4", "space_group": "C2/m", "property": "refractive index and optical absorption", "method": {"name": "r²SCAN+rVV10 by independent particles, moved to HSE06's gap, without excitons, local fields, phonons or spin–orbit coupling", "program": "dft", "known_error": "We have no test on magnets, and in our tests on 54 other crystals with direct gaps over 1.2 eV, it missed the refractive index measured below the gap by 3% on average."}, "notes": ["Spin–orbit coupling, which is left out, splits a partly filled f shell, and may change the gap and this spectrum markedly.", "The onsets share the error of HSE06's gap. We have no test on such magnets, and in our tests on four magnetic dioxides of actinides HSE06 missed the measured gap by 0.3 eV on average.", "The remaining notes are on the crystal's structure and ground state.", "Few compounds of Pa have been made, so a missing competing phase is likelier than usual.", "A partly filled 5f shell has several states in r²SCAN, and a calculation can end in one that is up to 0.1 eV per atom above the lowest, with another gap and another ranking of the magnetic orders.", "r²SCAN puts the filled 5f levels of protactinium too high and the empty ones too low, so the real gap may be much wider than r²SCAN's.", "With spin–orbit coupling a gap in r²SCAN+rVV10 is usually too narrow, so it needn't be nearer the real one than the gap without.", "r²SCAN+rVV10 can choose the wrong magnetic order, or give one to a crystal that really has none."], "caution": "Some of these results are doubtful; see the notes after them.", "structure": {"cell": {"a": 15.098, "b": 4.176, "c": 7.917, "beta": 108.68}, "sites": [["Cs", "4i", 0.1409, 0, 0.563], ["Li", "4i", 0.3185, 0, 0.0141], ["Pa", "2a", 0, 0, 0], ["S", "4i", 0.1901, 0, 0.1455], ["S", "4i", 0.4813, 0, 0.2182]], "relaxed_in": "r²SCAN+rVV10", "starting_structure": "a calculated one from the Alexandria database"}, "values": {"refractive_index_at_long_wavelengths": 2.05, "electronic_permittivity": 4.21, "refractive_index_at_589_nm": 2.14, "refractive_index_at_589_nm_by_polarisation": {"at 4° from c": 2.08, "along b": 2.16, "nearly perpendicular to the bc plane": 2.19}, "birefringence_at_long_wavelengths": 0.068, "birefringence_at_589_nm": 0.11, "abbe_number": null, "onset_of_direct_absorption_at_1_per_μm_eV": 2.45, "onset_above_band_gap_eV": 0.38, "onset_of_direct_absorption_at_10_per_μm_eV": 4.81, "direct_absorption_at_589_nm_per_μm": 0.36, "efficiency_of_an_ideal_solar_cell_0.5_μm_thick_by_direct_absorption_percent": 8.2}, "ground_state": {"method": "r²SCAN+rVV10", "program": "dft", "energy_above_hull_meV_per_atom": 0, "magnetic_order": "antiferromagnetic"}, "notes_on_the_results": {"notes": ["Every transition is moved up by 1.29 eV, which makes the least direct gap 2.08 eV, as in HSE06. That is also its band gap.", "The transition across r²SCAN+rVV10's least direct gap is forbidden or nearly so: its Kane energy 2|p|²/m is under 0.01 eV. The first transition at that point whose mean Kane energy is 1 eV or more lies 2.93 eV higher.", "Direct absorption that is under 1 per μm, but can still matter in a thick piece, begins at the least direct gap of 2.08 eV.", "Some polarisation reaches 1 per μm at 2.11 eV, and each has done so by 3.08 eV. But they don't all reach it at once until 4.51 eV.", "Up to 9 eV, the mean ε₂, smoothed by 0.1 eV, has peaks of 0.27 at 3.4 eV, 4.5 at 5.7 eV, 5.6 at 6.7 eV and 5.9 at 8.3 eV.", "Light of 589 nm lies above the direct gap, so the index there is the real part of a complex one, which we haven't tested and which can change fast with the wavelength. The mean index rises by 0.0363 from 656 to 486 nm, for an Abbe number of 31.4, which doesn't count, since the crystal absorbs at or near those wavelengths.", "Sunlight (AM1.5G) offers 13.0 mA/cm² above the band gap of 2.08 eV, of which a film 500 nm thick on a mirror, with no reflection at its front, absorbs 5.1. With only the radiative loss of a perfect absorber with that gap, a film's efficiency would be 8.2%. That is as uncertain as the absorption near the edge.", "The shift exceeds the gap that it corrects, so the strength of the absorption near the edge is uncertain. Where that absorption is strong, the index is uncertain too, even at long wavelengths. In a magnet one shift for all transitions is crude, and those within an ion's own shell, which colour many such crystals, are missing. With Pa, spin–orbit coupling could lower the edge by anything from almost nothing to about 1.2 eV, and no value from this spectrum is corrected for that. If p, d or f levels of Pa form a band edge, spin–orbit coupling mixes them, which can brighten a weak or forbidden transition, though not one that parity forbids, and can shrink the spread between polarisations. r²SCAN+rVV10 misplaces the f levels of Pa, so the transitions from or to them are unreliable.", "The remaining notes are on the crystal's structure and ground state.", "The ground state's moments on protactinium are the spins alone, without the orbital moments that spin–orbit coupling brings. The real moments on protactinium, and their order, may be quite different, or they may vanish."]}, "run_times": {"this_property": ["HSE06 single point with band energies, 2 runs (18 atoms, 3×3×3 k-mesh, bands at 9 k-points, spin-polarised): 6.9 to 8.2 min each on 32 vCPUs (AMD EPYC).", "PBEsol+U single point, 2 runs (18 atoms, 8 k-points, spin-polarised): 16 s to 2.5 min each on 4 vCPUs (AMD EPYC).", "PBEsol+U search for the lowest filling of the orbitals (18 atoms, 8 k-points, spin-polarised, light settings): 2.6 min on 4 vCPUs (AMD EPYC).", "r²SCAN+rVV10 single point with independent-particle optics, 2 runs (18 atoms, 100 k-points, spin-polarised): 70 s (1 k-point for the optics, 52 empty bands) and 22 min (110 empty bands, k·p interpolation between the k-points) on 16 vCPUs (AMD EPYC).", "Together these used 15 vCPU-hours."]}}